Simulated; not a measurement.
{"formula": "YTi2Ga2", "space_group": "I4/mmm", "property": "optical response and colour of a metal", "method": {"name": "r²SCAN", "program": "dft", "known_error": "In our tests on 21 metals, its reflectance near 633 nm missed the measured one by 4 percentage points in the median, but by 19 to 28 in copper, TiN and AuAl₂, and in an earlier test by 38 in VN."}, "notes": ["The spectrum is that of independent particles, without local fields or spin–orbit coupling. The free electrons' damping isn't calculated, but taken as 0.1 eV. The transitions between bands are smeared by 0.1 eV, and their lifetimes, which would smooth peaks and dips, are left out.", "A reflectance is a flat surface's at normal incidence, and the colour is that of its mirror reflection in daylight. They and ε are means over polarisations. The film is free-standing and has that mean ε, and the sunlight is AM1.5G. The sphere is far smaller than the wavelength, and a value for a range is a mean over photon energy.", "These are the figures of the magnetic order that is given, and can change much with that order. The plasma energy and colour can be far off if the moments are false.", "The lowest plasmon is taken as the first energy at which ε₁ rises through zero with an ε₂ under 2, or under 5 if that zero is sharp. The strongest peak of energy loss can lie far higher. Over 8 eV ε₁ often grazes zero, so the plasmon can be many eV wide, and another zero could have counted. Its energy hasn't been tested against measurement.", "The remaining notes are on the crystal's structure and ground state.", "r²SCAN can give a metal moments that are too large, or that the real one lacks, and can choose the wrong order."], "caution": "The crystal's structure or ground state is in some doubt; see the notes after the results.", "values": {"unscreened_plasma_energy_of_free_electrons_eV": 3.29, "least_unscreened_plasma_energy_over_polarisations_eV": 2.85, "polarisation_of_plasmon_and_onset": "across c", "lowest_plasmon_eV": 14.96, "interband_onset_eV": null, "reflectance_percent": {"450 nm": 45, "550 nm": 46, "633 nm": 46, "650 nm": 47}, "permittivity_at_633_nm": {"ε1": 0.96, "ε2": 13}, "interband_ε2": {"0.5 eV": 66, "0.75 eV": 42, "1 eV": 35, "1.25 eV": 20, "1.5 eV": 13, "2 eV": 12, "3 eV": 12, "5 eV": 6.9}, "colour_CIELAB": {"L*": 73, "a*": -1, "b*": 0, "C*": 1}, "sunlight_absorbed_by_an_opaque_piece_percent": 46, "daylight_through_a_10_nm_film_percent": 32, "width_of_hyperbolic_range_eV": 0.0, "absorption_of_a_small_sphere_in_water_um2_per_um3": {"400 to 700 nm": 18, "700 to 1350 nm": 7.9}, "mean_interband_ε2_from_800_to_2500_nm": 33}, "structure": {"cell": {"a": 4.035, "c": 12.081}, "sites": [["Y", "2a", 0, 0, 0], ["Ti", "4d", 0, 0.5, 0.25], ["Ga", "4e", 0, 0, 0.3976]], "relaxed_in": "r²SCAN", "starting_structure": "a calculated one from the Alexandria database"}, "ground_state": {"method": "r²SCAN", "program": "dft", "energy_above_hull_meV_per_atom": 63, "magnetic_order": "antiferromagnetic", "kind_of_order_is_decided_in_this_method": false}, "notes_on_the_results": {"notes": ["The free electrons' plasma energy is 3.29 eV (3.5 across c and 2.8 along c). The plasmon is given for light polarised across c, where the crystal conducts best. That polarisation's ε₁ first rises through zero at 1.58 eV, but with an ε₂ of 12 that is too damped to count as a plasmon. The lowest zero that is sharp, or has little loss, is the plasmon at 14.96 eV.", "Up to 8 eV, the mean ε₂ of the transitions between bands has a local peak of 9.3 at 6.0 eV. For light polarised across c, the ε₂ of the transitions between bands is already over 1 at 0.3 eV, the lowest energy that is looked at, so no onset is given. A clear window, in which it stays under 1 just above the plasmon, is looked for only where the plasmon lies under 5 eV.", "At 633 nm, by axis, ε is 2.7 + 14i across c and −2.4 + 11i along c. Depending on the polarisation, it reflects 44% across c and 49% along c, a contrast of 5 points.", "Between 0.5 and 5 eV, a small sphere of it in water absorbs with its most prominent peak at 4.40 eV, where its cross-section for each volume is 58 μm² per μm³ and ε is −0.84 + 7.0i for the polarisation that absorbs most. The sphere's plasmon needs ε₁ near −3.5 and a small ε₂.", "From 1.59 eV to 2.40 eV, ε₁ is negative for one polarisation and positive for another, and that is the widest of several such stretches. But to count as hyperbolic it has to be larger in size than ε₂ in both, and no such range is 0.05 eV wide. Within that stretch it comes nearest at 1.76 eV, where ε is 3.6 + 14i across c and −3.8 + 13i along c.", "The remaining notes are on the crystal's structure and ground state.", "The magnetic order is undecided, since the lowest states are too close to rank with confidence."]}, "run_times": {"this_property": ["r²SCAN single point with independent-particle optics (10 atoms, 432 k-points, 151 bands, k·p interpolation between the k-points, spin-polarised): 3.2 min on 4 vCPUs (AMD EPYC)."]}}